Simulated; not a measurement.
{"material": "amorphous SiO₂/largely crystalline HfO₂ with an oxide layer of Pr, at 3.6×10¹⁴ cations/cm²", "family": "thinner and thicker dipole layers between amorphous silica and largely crystalline hafnia", "design": {"dopant": "Pr", "codopant": null, "share": 50, "cations": 4}, "added_cations_1e14_per_cm2": {"Pr": 3.63}, "method": "Learned potentials made this structure. NEP89 quenched the two films, and PET-MAD relaxed them, and then, with every mass set to 25 u, melted the middle of the stack at 5000 K, held it at 3200 K for 4.5 ps, cooled it to 1400 K in 9 ps and then to 100 K, and relaxed it. r²SCAN in our DFT code at 500 eV (PAW, Γ point, dipole correction) then relaxed it for up to 12 steps, towards 0.12 eV/Å. Atoms tagged 0 stayed where the potentials put them, and those tagged 2 moved as one body. The undoped stacks' and crystalline oxides' values were calculated beforehand in our DFT code, with the same PAW files. A threshold shift is the vacuum step of a blank, which is the same stack with a layer of HfO₂, less this stack's. The learned potential is poor for open 4f shells, so it melted La in place of Pr, and only the DFT relaxation tells the two apart. There Pr is trivalent, with its 4f electrons held in the core, so their levels are left out of the gap. The blank's layer has as many cations as this one. What HSE06 adds to the blank is taken from a blank with eight. No cell was tested for whether bonds still join the silica to the hafnia.", "check_against_measurements": "At this dose the method failed its check. With La, Al and Y, mean shifts from the blank were 0.165 V off, where predicting no shift gives 0.166, though the three came out in the measured order. From the stack with no layer, which wasn't the check's zero, they were 0.05 V off. The measured values were interpolated or scaled from other doses, and the other elements and quantities are unchecked at this one. No measured shift was compared for Pr.", "limits": "There is no silicon channel, gate metal or fixed charge, and the layer was put at the interface by hand. The potentials have no explicit long-range electrostatics. PET-MAD's energies favour large dipoles more than r²SCAN's do, so it probably exaggerates differences between layers. The slab's free faces can set its gap. The melt's height is fixed by an assumed volume for each oxide, which the added thickness mostly repeats.", "note": "This is one small glass. Its step scatters from glass to glass by 0.6 to 1.2 V, depending on the layer, so only the mean of many is a prediction. A state's shares are as our DFT code divides it among the atoms, and another division would give other shares.", "caution": "Some of these results are doubtful; see the notes after them.", "zero_of_the_shifts": "The blank only adds HfO₂ to HfO₂, which should shift nothing, yet its vacuum step lies 0.21 ± 0.05 V from that of the stack with no layer, for an unknown cause. So the zero of these shifts is unsure by about that much, and those from the blank were mostly more negative than the measured ones.", "threshold_shift_of_all_cells_V": {"mean": -0.309, "standard_error": 0.072, "cells": 127, "mean_from_the_stack_with_no_layer": -0.095}, "r2SCAN": {"vacuum_step_hafnia_less_silica_eV": -1.888, "slab_gap_eV": 3.317, "highest_filled_state_shares": {"O": 0.94, "Si": 0.03, "Hf": 0.0, "Pr": 0.03}, "lowest_empty_state_shares": {"O": 0.4, "Si": 0.0, "Hf": 0.6, "Pr": 0.0}, "threshold_shift_V": 0.292, "largest_force_left_eV_per_angstrom": 0.078, "dopants": {"Pr": {"effective_coordination_number": 5.3, "oxygen_bond_angstrom": 2.395, "share_of_its_oxygens_on_Si": 0.79, "share_of_its_oxygens_on_Hf": 0.42}}, "Si_O_Si_bridges": 39, "oxygens_on_one_Si": 18, "O_O_bonds": 0}, "structure_from_the_learned_potentials": {"cell_angstrom": [10.5, 10.5, 28.0], "elements": "O O Si O O O O O O Si Si O Si Si Si O O O Si O O O Si O O O Si Si O O Si O O O Si O Si O O Si O O O O O Si O Si O Si Si O O Si Si Si O O O O O Si O O O O Si Si O O O O Hf O O Hf Hf O O Hf O O O Hf O O O O O O O O O Hf O O O Hf Hf O O Hf O Hf O O Hf O Hf O Hf O O O Hf O Hf Hf O O O O O Hf Hf O Hf Hf Hf Hf O O O O O O Hf O O O O Hf O O O O Pr O O Pr Pr O O Pr", "tags": "0111101110000010111110111110000101101110001000100110001101101110110101012112212111112221121122221122211112222121211112222211211211111122112222221111111111", "positions_angstrom": [[4.499, 5.243, 8.094], [1.776, 2.558, 9.969], [5.229, 2.031, 13.892], [3.773, 7.716, 17.101], [4.607, 9.682, 11.968], [5.368, 9.921, 7.924], [4.533, 0.568, 14.294], [8.973, 0.323, 9.964], [8.485, 6.304, 11.212], [0.792, 3.009, 8.745], [7.914, 2.068, 6.47], [8.447, 5.785, 8.604], [2.76, 0.124, 5.73], [0.438, 2.083, 5.96], [7.846, 6.706, 9.817], [2.792, 8.955, 5.317], [8.434, 4.358, 15.404], [8.078, 8.316, 9.546], [7.572, 5.798, 15.225], [6.205, 6.441, 9.793], [10.286, 8.658, 11.045], [0.823, 3.657, 5.575], [3.201, 9.613, 11.247], [5.98, 1.222, 9.912], [8.028, 9.392, 12.0], [7.835, 2.49, 11.184], [1.532, 1.9, 11.467], [3.788, 9.513, 8.118], [1.086, 4.467, 8.026], [6.609, 2.054, 5.465], [2.963, 7.455, 6.147], [2.584, 8.084, 11.597], [4.731, 3.863, 5.84], [5.37, 2.26, 12.278], [5.044, 5.329, 9.644], [4.02, 1.155, 5.312], [1.57, 4.36, 13.417], [2.59, 9.158, 15.199], [2.312, 5.727, 12.787], [8.201, 5.135, 7.147], [9.337, 1.757, 5.717], [6.716, 5.608, 6.578], [0.278, 2.404, 16.716], [8.079, 3.522, 7.174], [2.84, 0.066, 7.349], [6.01, 0.874, 8.34], [5.641, 3.876, 10.192], [5.057, 2.26, 5.998], [9.622, 5.495, 6.376], [9.199, 1.826, 10.445], [6.164, 2.503, 10.881], [3.342, 8.028, 7.625], [1.396, 0.926, 5.27], [5.08, 5.308, 6.565], [3.326, 0.078, 15.265], [3.342, 6.653, 11.848], [7.493, 1.018, 7.661], [2.224, 0.438, 11.628], [6.754, 2.138, 14.49], [1.676, 6.366, 6.164], [3.757, 5.799, 10.53], [0.584, 1.132, 15.681], [9.776, 2.907, 9.395], [4.261, 6.503, 5.767], [3.369, 9.665, 9.649], [4.614, 6.84, 12.82], [0.707, 5.04, 6.514], [8.885, 9.289, 10.623], [0.707, 1.94, 7.542], [2.014, 2.983, 12.597], [5.08, 1.998, 7.611], [10.119, 1.226, 14.457], [9.164, 4.731, 21.191], [7.49, 9.742, 17.107], [5.54, 5.152, 19.188], [3.912, 2.144, 22.297], [7.412, 2.145, 22.299], [2.023, 4.365, 14.987], [5.661, 6.094, 22.672], [2.096, 8.831, 17.35], [5.847, 7.532, 18.457], [2.096, 7.494, 18.903], [9.187, 4.958, 19.095], [6.13, 3.299, 16.23], [0.408, 8.868, 20.915], [9.165, 3.289, 22.721], [3.912, 8.867, 20.912], [5.59, 8.29, 15.304], [0.534, 7.698, 16.928], [3.916, 6.145, 20.713], [7.236, 4.444, 17.598], [2.144, 10.239, 18.953], [7.406, 8.866, 20.914], [9.157, 9.98, 21.198], [7.41, 6.147, 20.713], [9.158, 0.845, 22.671], [5.035, 2.446, 17.691], [0.329, 6.411, 18.629], [5.66, 9.984, 21.201], [7.416, 3.617, 20.905], [2.161, 3.287, 22.715], [0.414, 1.091, 18.627], [9.344, 8.507, 14.779], [9.085, 3.682, 17.448], [0.419, 10.399, 16.812], [0.412, 6.148, 20.712], [5.665, 4.733, 21.19], [5.661, 0.848, 22.678], [0.409, 7.39, 22.301], [9.305, 10.234, 19.012], [3.91, 7.391, 22.301], [4.534, 3.126, 14.84], [9.156, 8.535, 22.726], [7.923, 6.789, 16.509], [7.646, 0.786, 18.509], [2.155, 4.942, 19.0], [7.364, 6.174, 18.612], [0.41, 2.144, 22.295], [2.16, 6.092, 22.668], [3.914, 3.616, 20.903], [2.16, 0.845, 22.668], [0.408, 0.896, 20.712], [9.08, 7.449, 18.614], [9.142, 8.508, 16.637], [7.407, 7.391, 22.302], [7.701, 2.066, 16.965], [2.021, 3.93, 17.071], [2.16, 9.979, 21.196], [5.581, 8.955, 17.119], [3.896, 6.243, 18.627], [7.756, 6.482, 13.815], [9.287, 2.246, 18.887], [0.296, 4.932, 17.177], [3.948, 10.429, 16.864], [3.918, 0.896, 20.714], [2.16, 8.534, 22.724], [3.928, 1.161, 18.596], [6.032, 5.262, 15.426], [7.408, 0.897, 20.715], [0.412, 3.617, 20.901], [5.657, 8.538, 22.73], [2.164, 4.731, 21.19], [9.161, 6.094, 22.67], [5.663, 3.291, 22.716], [2.188, 1.252, 15.364], [5.677, 10.446, 18.934], [8.905, 2.898, 13.561], [3.696, 5.035, 16.992], [10.361, 1.827, 11.639], [3.968, 6.346, 15.022], [6.265, 8.587, 13.052], [10.493, 4.607, 13.232], [2.214, 2.257, 18.328], [9.86, 7.234, 12.776]]}, "structure_after_r2SCAN": {"cell_angstrom": [10.5, 10.5, 28.0], "elements": "O O Si O O O O O O Si Si O Si Si Si O O O Si O O O Si O O O Si Si O O Si O O O Si O Si O O Si O O O O O Si O Si O Si Si O O Si Si Si O O O O O Si O O O O Si Si O O O O Hf O O Hf Hf O O Hf O O O Hf O O O O O O O O O Hf O O O Hf Hf O O Hf O Hf O O Hf O Hf O Hf O O O Hf O Hf Hf O O O O O Hf Hf O Hf Hf Hf Hf O O O O O O Hf O O O O Hf O O O O Pr O O Pr Pr O O Pr", "tags": "0111101110000010111110111110000101101110001000100110001101101110110101012112212111112221121122221122211112222121211112222211211211111122112222221111111111", "positions_angstrom": [[4.499, 5.243, 8.094], [1.795, 2.562, 9.952], [5.337, 2.184, 13.839], [3.947, 7.855, 16.998], [4.675, 9.741, 11.966], [5.368, 9.921, 7.924], [4.668, 0.722, 14.236], [9.022, 0.355, 9.919], [8.47, 6.363, 11.173], [0.792, 3.009, 8.745], [7.914, 2.068, 6.47], [8.447, 5.785, 8.604], [2.76, 0.124, 5.73], [0.438, 2.083, 5.96], [7.853, 6.758, 9.77], [2.792, 8.955, 5.317], [8.548, 4.49, 15.302], [8.1, 8.361, 9.474], [7.714, 5.944, 15.143], [6.208, 6.526, 9.735], [10.425, 8.656, 10.81], [0.823, 3.657, 5.575], [3.266, 9.663, 11.254], [6.008, 1.266, 9.906], [8.256, 9.343, 11.957], [7.882, 2.509, 11.18], [1.575, 1.938, 11.462], [3.788, 9.513, 8.118], [1.086, 4.467, 8.026], [6.609, 2.054, 5.465], [2.963, 7.455, 6.147], [2.665, 8.129, 11.61], [4.731, 3.863, 5.84], [5.417, 2.397, 12.229], [5.082, 5.377, 9.611], [4.02, 1.155, 5.312], [1.653, 4.451, 13.373], [2.763, 9.253, 15.103], [2.423, 5.807, 12.779], [8.201, 5.135, 7.147], [9.337, 1.757, 5.717], [6.716, 5.608, 6.578], [0.45, 2.535, 16.64], [8.079, 3.522, 7.174], [2.84, 0.066, 7.349], [6.01, 0.874, 8.34], [5.745, 3.949, 10.139], [5.057, 2.26, 5.998], [9.622, 5.495, 6.376], [9.241, 1.84, 10.437], [6.22, 2.57, 10.835], [3.342, 8.028, 7.625], [1.396, 0.926, 5.27], [5.08, 5.308, 6.565], [3.458, 0.194, 15.164], [3.432, 6.701, 11.809], [7.493, 1.018, 7.661], [2.283, 0.486, 11.647], [6.872, 2.298, 14.402], [1.676, 6.366, 6.164], [3.79, 5.825, 10.497], [0.707, 1.269, 15.592], [9.786, 2.938, 9.397], [4.261, 6.503, 5.767], [3.4, 9.688, 9.655], [4.749, 6.855, 12.727], [0.707, 5.04, 6.514], [9.0, 9.296, 10.508], [0.707, 1.94, 7.542], [2.053, 3.054, 12.567], [5.08, 1.998, 7.611], [10.19, 1.384, 14.414], [9.343, 4.91, 21.093], [7.664, 9.887, 16.987], [5.718, 5.316, 19.092], [4.092, 2.323, 22.198], [7.592, 2.324, 22.2], [2.133, 4.457, 14.929], [5.841, 6.272, 22.574], [2.272, 8.973, 17.27], [6.029, 7.687, 18.318], [2.284, 7.654, 18.818], [9.365, 5.116, 19.0], [6.283, 3.469, 16.152], [0.588, 9.046, 20.817], [9.344, 3.467, 22.622], [4.091, 9.045, 20.814], [5.766, 8.417, 15.173], [0.718, 7.838, 16.848], [4.096, 6.324, 20.615], [7.41, 4.598, 17.52], [2.316, 10.393, 18.863], [7.586, 9.044, 20.816], [9.336, 10.158, 21.1], [7.59, 6.325, 20.615], [9.337, 1.024, 22.573], [5.181, 2.588, 17.595], [0.505, 6.561, 18.528], [5.839, 10.162, 21.103], [7.596, 3.795, 20.807], [2.341, 3.465, 22.616], [0.576, 1.245, 18.531], [9.598, 8.596, 14.682], [9.249, 3.829, 17.357], [0.559, 10.533, 16.722], [0.592, 6.326, 20.614], [5.844, 4.912, 21.092], [5.84, 1.027, 22.579], [0.588, 7.569, 22.203], [9.475, 10.391, 18.927], [4.09, 7.57, 22.203], [4.665, 3.294, 14.787], [9.336, 8.713, 22.628], [8.112, 6.926, 16.416], [7.812, 0.92, 18.396], [2.329, 5.1, 18.914], [7.548, 6.341, 18.507], [0.59, 2.322, 22.197], [2.339, 6.27, 22.57], [4.094, 3.794, 20.805], [2.34, 1.023, 22.57], [0.588, 1.075, 20.614], [9.263, 7.603, 18.524], [9.331, 8.645, 16.513], [7.586, 7.569, 22.204], [7.848, 2.221, 16.877], [2.187, 4.061, 16.993], [2.339, 10.157, 21.098], [5.754, 9.101, 16.972], [4.08, 6.394, 18.52], [7.878, 6.643, 13.742], [9.454, 2.397, 18.788], [0.466, 5.07, 17.09], [4.087, 10.562, 16.764], [4.097, 1.075, 20.616], [2.339, 8.712, 22.626], [4.094, 1.293, 18.497], [6.168, 5.44, 15.37], [7.587, 1.075, 20.617], [0.592, 3.795, 20.803], [5.837, 8.716, 22.632], [2.343, 4.909, 21.092], [9.34, 6.272, 22.572], [5.842, 3.469, 22.618], [2.301, 1.347, 15.238], [5.848, 10.594, 18.836], [8.995, 3.024, 13.455], [3.856, 5.174, 16.904], [10.4, 1.855, 11.632], [4.1, 6.483, 14.948], [6.387, 8.558, 12.904], [10.586, 4.747, 13.17], [2.385, 2.399, 18.244], [9.944, 7.345, 12.645]]}, "notes_on_the_results": {"known_limit": "Where our DFT code holds a lanthanide's 4f shell in the core, it uses pslibrary's PAW files with an added f projector. That projector was set by agreement with VASP, so a repeat in VASP isn't wholly independent. "}, "run_times": ["melt and quench of 2 cells with the learned potential PET-MAD, 64 runs (154 atoms): 2,975 to 7,373 s each on 4 vCPUs (AMD EPYC, Intel Xeon).", "r²SCAN relaxation in our DFT code, 128 runs (154 atoms): 126 to 710 s each on 16 vCPUs (AMD EPYC, Intel Xeon).", "HSE06 single point in our DFT code, 4 runs (154 atoms): 412 to 942 s each on 16 vCPUs (AMD EPYC, Intel Xeon)."]}